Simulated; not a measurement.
{"material": "A free film of tetragonal (P4₂/nmc) ZrO2 with (110) faces, 6 layers of cations thick, at its crystal's own lattice, with 1 × (O replaced by 2 Cl) on each face of the cell", "series": ["A free film of tetragonal (P4₂/nmc) ZrO2 with (110) faces, 6 layers of cations thick, at its crystal's own lattice, with both faces ended alike. What changes is the ending.", "A free film of a compound in the phase tetragonal (P4₂/nmc) with (110) faces, 6 layers of cations thick, at its crystal's own lattice, with 1 × (O replaced by 2 Cl) on each face of the cell. What changes is the compound.", "A free film of ZrO2 with faces that come from the fluorite cube's {100}, 6 layers of cations thick, at its crystal's own lattice, with 1 × (O replaced by 2 Cl) on each face of the cell. What changes is the phase and its face."], "method": "Plane-wave PAW DFT in VASP 6.6.1, with static nuclei and a 600 eV cutoff, on a neutral periodic film of Zr12O22Cl4 with 14 Å of vacuum and a dipole correction. It was cut from the crystal's r²SCAN+rVV10 structure (indexed on a cell of 3.595, 3.595 and 5.204 Å at 90.0°, 90.0° and 90.0°), with a face of 5.084 × 5.204 Å at 90.0°. Energies are on a 2×2 k-mesh that is shifted off Γ. Levels are on a 2×2 one with Γ, which can miss a band's edge, and so are HSE06's energies, as differences from r²SCAN+rVV10's. One-shot HSE06 is HSE06's energy and levels on r²SCAN+rVV10's orbitals, without self-consistency. There is no vibrational energy, substrate or electrode. The learned potential PET-MAD, with an electrostatic term of ours, relaxed 572 arrangements of a face on 2 cuts of the crystal, with the inside held, and then 57 whole films. It also relaxed 3 starts made from the forms that like films take at another thickness or strain, in a smaller cell or in a like compound. With steps from PET-MAD, r²SCAN+rVV10 relaxed 6 structures, and this is the lowest that keeps the phase. The others ended -0.01, +0.24, +0.84, -1.01 and +1.04 eV from it. No larger cell was searched, and no other phase unless this film or a like one fell into it. Every atom was free, with no symmetry. The other functionals' values are single points on that structure and on its crystal's. By our own marks, a film keeps its phase if at most a twentieth of its middle layers' bonds break, as few are new, and as vectors they lie within 0.3 Å of the crystal's on average, and keep 40% of the differences between their lengths. A bond that moves by over 1.2 Å counts as broken.", "known_errors": ["We have no measured energy for this sort of ending.", "The crystals' ionisation energies in HSE06, one-shot or self-consistent, against 9 from photoemission on oxides and GaN: 7% off on average (our mark is 10%), and 3 are too large in size; the changes between them are 71% off (mark 50%), and 24 of 27 go the right way. This missed our marks.", "A search with twice the effort, from another seed, found a lower form, by over 0.02 J/m², in 3 of 34 films with an ending or moved ions that keep their phase. The largest gain was 0.09 J/m², or 8% of their mean surface energy.", "The records give the forms so found, but a film with no such start may have missed as much.", "In PBEsol, Quantum ESPRESSO's energies for each area differ from VASP's by 1.1% on average, in 82 of our bare films.", "On average over the 319 of our bare ZrO2 films that had both, one-shot HSE06 differs from self-consistent HSE06 by 0.2% in the energy for each area, +0.05 eV (+0.6%) in the ionisation energy and +0.12 eV (+2.4%) in the gap."], "doubts": ["It was cut through a plane of cations, which left at least one face grooved or stepped, with its outer plane only partly filled. Its layers here are equal groups of cations in order of their heights as cut, and one may span two planes.", "Some of these results are doubtful; see the notes after them."], "thickness_at_the_crystal's_density_nm": 1.53, "r²SCAN+rVV10_phase": "Of the 64 bonds that its middle has as cut, it has broken 0, and it has made 0 new. As vectors they lie 0.14 Å from the crystal's, and have 91% of the differences between their lengths. The coordination there is 6.2. So it keeps its phase. It is only metastable, as another film that was found lies 1.01 eV a cell (84 meV per cation) lower in r²SCAN+rVV10, at the same lattice. Of the 64 bonds that that one's middle has as cut, it has broken 8, and it has made 0 new. As vectors they lie 0.61 Å from the crystal's, and have 4% of the differences between their lengths. The coordination there is 6.6. So it has left its phase, as it was cut. Of the compound's crystals that we calculated, each turned and strained to fit, the nearest to its middle is polar orthorhombic (Pca2₁), with the atoms a root-mean-square 0.32 Å off, and the next is tetragonal (P4₂/nmc), at 0.37 Å. That is no close fit.", "energies": {"about": "The film's energy over that of its crystal and the gases, for the area of its two faces, so it's their mean. The cell takes up 4 HCl and gives off 2 H2O, as free molecules at 0 K.", "surface_energy_J_per_m2": {"r²SCAN+rVV10": 0.955, "r²SCAN": 0.816, "PBEsol": 0.763, "LDA": 0.893, "one-shot HSE06": 0.703, "HSE06": 0.701, "spread_as_percent_of_the_main_value": 27}, "the_compound's_usual_phase": "monoclinic (P2₁/c)", "the_film's_energy_over_that_phase's_crystal_and_the_gases_meV_per_cation": {"r²SCAN+rVV10": 323.6, "r²SCAN": 304.4, "PBEsol": 288.6, "LDA": 300.6, "one-shot HSE06": 290.0, "HSE06": 288.4}, "its_own_crystal's_part_of_that_meV_per_cation": {"r²SCAN+rVV10": 60.9, "r²SCAN": 79.8, "PBEsol": 78.7, "LDA": 54.7, "one-shot HSE06": 96.6, "HSE06": 95.3}, "coverage": "3.78 × (O replaced by 2 Cl) per nm²", "energy_of_the_change_from_the_bare_film_eV": {"for": "each (O replaced by 2 Cl)", "r²SCAN+rVV10": -1.952, "r²SCAN": -1.746, "PBEsol": -1.753, "LDA": -2.078, "one-shot HSE06": -1.787, "HSE06": -1.788, "methods_agree_on_the_sign": "yes"}}, "r²SCAN+rVV10_stress": {"about": "The film's stress beyond its crystal's, as the mean of its two faces. It's positive where a face would shrink, and x is along the cell's first axis.", "surface_stress_N_per_m": {"xx": -1.81, "yy": -0.08, "xy": -1.15}}, "levels_eV": {"the_top's_vacuum_over_the_bottom's": {"r²SCAN+rVV10": 0.02, "r²SCAN": 0.02, "PBEsol": 0.02, "LDA": 0.02, "HSE06": 0.03}, "about_the_edges": "Against the vacuum beside each face. The film's own edges are its last filled and first empty levels, wherever in the film they lie. The crystal's edges are those of the bulk, placed by the mean potential at the middle layers' cations, so they leave out surface states and confinement.", "the_film's_own_edges": {"r²SCAN+rVV10": {"top": {"ionisation_energy": 8.8, "electron_affinity": 4.54}, "bottom": {"ionisation_energy": 8.77, "electron_affinity": 4.51}, "gap": 4.26}, "one-shot HSE06": {"top": {"ionisation_energy": 9.52, "electron_affinity": 4.04}, "bottom": {"ionisation_energy": 9.49, "electron_affinity": 4.01}, "gap": 5.48}, "HSE06": {"top": {"ionisation_energy": 9.5, "electron_affinity": 4.15}, "bottom": {"ionisation_energy": 9.47, "electron_affinity": 4.12}, "gap": 5.35}}, "the_crystal's_edges": {"r²SCAN+rVV10": {"top": {"ionisation_energy": 9.13, "electron_affinity": 4.55}, "bottom": {"ionisation_energy": 9.11, "electron_affinity": 4.53}, "gap": 4.58}, "one-shot HSE06": {"top": {"ionisation_energy": 9.85, "electron_affinity": 4.06}, "bottom": {"ionisation_energy": 9.83, "electron_affinity": 4.04}, "gap": 5.79}, "HSE06": {"top": {"ionisation_energy": 9.87, "electron_affinity": 4.17}, "bottom": {"ionisation_energy": 9.85, "electron_affinity": 4.15}, "gap": 5.7}}, "change_in_the_crystal's_ionisation_energy_from_the_bare_film_as_the_faces'_mean": {"r²SCAN+rVV10": 1.03, "one-shot HSE06": 1.02, "HSE06": 1.02, "methods_agree_on_the_sign": "yes"}}, "r²SCAN+rVV10_structure": {"about": "Coordinations are Hoppe's effective ones, with their weighted bond lengths. An anion's charge is Bader's, with its hydrogens'. A face's anions are those down to 1.2 Å under its outer layer of cations.", "space_group_within_0.05_A": "Pc", "its_cut_leaves_two_like_faces": true, "the_crystal": {"coordination": 6.7, "bond_A": 2.156, "bader_charge_e": 2.69, "anions": ["8 O on 4 cations at 2.23 Å, -1.34 e"]}, "layers_of_cations_from_the_top": {"coordination": [6.1, 6.7, 6.2, 6.2, 6.6, 6.1], "bond_A": [2.189, 2.156, 2.134, 2.134, 2.155, 2.189], "bader_charge_e": [2.6, 2.68, 2.67, 2.67, 2.68, 2.6]}, "each_face's_anions_and_any_foreign_ones_inside": {"top": ["1 Cl on 1 cation at 2.37 Å, -0.65 e", "1 Cl on 2 cations at 2.75 Å, -0.70 e", "3 O on 3 cations at 2.09 Å, -1.27 e"], "bottom": ["1 Cl on 1 cation at 2.37 Å, -0.65 e", "1 Cl on 2 cations at 2.75 Å, -0.70 e", "3 O on 3 cations at 2.09 Å, -1.27 e"]}, "cell_A": [[5.084, 0.0, 0.0], [0.0, 5.204, 0.0], [0.0, 0.0, 33.3]], "fractional_positions": {"Cl": "0.1673 0.3772 0.7900; 0.7332 0.8307 0.7251; 0.2321 0.3339 0.2749; 0.6673 0.8809 0.2100", "Zr": "0.0526 0.4596 0.7222; 0.0196 0.0182 0.6529; 0.4910 0.4868 0.6525; 0.9841 0.5183 0.5781; 0.4899 0.0150 0.5752; 0.9887 0.0029 0.5005; 0.4891 0.5033 0.4995; 0.9901 0.5156 0.4247; 0.4831 0.0200 0.4219; 0.9896 0.9890 0.3475; 0.5185 0.5207 0.3471; 0.5512 0.9625 0.2777", "O": "0.2788 0.2142 0.6907; 0.7882 0.3120 0.6847; 0.2246 0.7064 0.6846; 0.7692 0.7173 0.6234; 0.2371 0.2929 0.6147; 0.7441 0.2145 0.6117; 0.2572 0.7984 0.6115; 0.7484 0.8055 0.5417; 0.2384 0.7019 0.5372; 0.7509 0.3139 0.5371; 0.2504 0.2085 0.5364; 0.7510 0.7083 0.4636; 0.2513 0.8147 0.4629; 0.7384 0.2018 0.4628; 0.2483 0.3065 0.4583; 0.7555 0.3003 0.3884; 0.2432 0.7167 0.3882; 0.7364 0.7946 0.3853; 0.2672 0.2198 0.3767; 0.7235 0.2089 0.3153; 0.2868 0.8150 0.3153; 0.7772 0.7167 0.3093"}}, "notes_on_the_results": {"doubts": ["Any faces with which it leaves its phase are passed over, so its faces needn't be those that it has at other thicknesses.", "It lies on another cut of the crystal than the one that breaks the fewest bonds, on which it ended higher or left its phase. Like films may lie on either cut, and a difference between them can be mainly due to that.", "The bare film that its change counts from lies on another cut of the crystal, so that change includes rearranging the film from one cut to the other.", "The bare film that its change counts from is only metastable, 0.54 J/m² over one that has left the phase, in r²SCAN+rVV10.", "No barrier towards the lower film was calculated, so this one may only rest on a shoulder on the way there."]}, "run_times": ["a crystal's r²SCAN+rVV10 relaxation in VASP, with steps from PET-MAD, 10 runs (12 to 24 atoms): 274 to 1,537 s each on 16 vCPUs (AMD EPYC, Intel Xeon).", "a search of the faces with the learned potential PET-MAD, 6 runs (36 to 38 atoms): 100 to 454 s each on 16 vCPUs (AMD EPYC, Intel Xeon).", "a film's r²SCAN+rVV10 relaxation in VASP, with steps from PET-MAD, 9 runs (36 to 38 atoms): 524 to 1,400 s each on 16 vCPUs (AMD EPYC, Intel Xeon).", "relaxations with the learned potential PET-MAD, 8 runs (36 to 38 atoms): 18 to 82 s each on 8 vCPUs (AMD EPYC, Intel Xeon).", "a film's single points in VASP, in r²SCAN+rVV10, r²SCAN, PBEsol and the LDA, with Bader's charges by critic2, 2 runs (36 to 38 atoms): 605 to 931 s each on 16 vCPUs (AMD EPYC, Intel Xeon).", "a film's one-shot HSE06 single point in VASP, after one in r²SCAN+rVV10, 2 runs (36 to 38 atoms): 319 to 334 s each on 16 vCPUs (AMD EPYC).", "a film's HSE06 single point in VASP, after one in r²SCAN+rVV10, 2 runs (36 to 38 atoms): 2,693 to 2,732 s each on 32 vCPUs (AMD EPYC).", "a crystal's single points in VASP, in r²SCAN+rVV10, r²SCAN, PBEsol and the LDA, with Bader's charges by critic2 (12 atoms): 221 s on 8 vCPUs (AMD EPYC).", "a crystal's one-shot HSE06 single point in VASP, after one in r²SCAN+rVV10, 3 runs (12 atoms): 158 to 197 s each on 8 vCPUs (AMD EPYC).", "a crystal's HSE06 single point in VASP, after one in r²SCAN+rVV10 (12 atoms): 736 s on 16 vCPUs (AMD EPYC).", "a crystal's single points in VASP, in r²SCAN+rVV10, r²SCAN, PBEsol and the LDA, with Bader's charges by critic2, 2 runs (12 atoms): 155 to 179 s each on 16 vCPUs (AMD EPYC).", "a crystal's HSE06 single point in VASP, after one in r²SCAN+rVV10, 2 runs (12 atoms): 952 to 1,148 s each on 32 vCPUs (AMD EPYC).", "a crystal's r²SCAN+rVV10 relaxation in VASP, with steps from PET-MAD, 2 runs (12 atoms): 330 to 446 s each on 8 vCPUs (Intel Xeon).", "a molecule's r²SCAN+rVV10 relaxation in VASP, and its single points in the other functionals, 2 runs (2 to 3 atoms): 239 to 457 s each on 16 vCPUs (AMD EPYC)."]}